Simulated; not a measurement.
{"step": "TiHF3* + H* → TiF3* + H2*", "face": "Al₃Ti(110)", "about": "Part of a network of reactions for the thermal atomic layer deposition of Al3Ti on itself. The slab was cut from the crystal at rev-vdW-DF2's lattice (a = 3.833, c = 8.610 Å), and is 8.1 Å thick, with its lowest 57% of atoms held and Al outermost. In rev-vdW-DF2 it had the lowest surface energy of 23 endings of 9 low-index faces that aren't polar, each in its smallest cell, at chemical potentials midway between those of the film's equilibria with its two neighbouring solids. In rev-vdW-DF2's tests of this slab with Cl, CO and an adatom, a finer k-mesh than the energies' moved an energy of adsorption by up to 0.03 eV (1.9%), a wider cell (where the site was the same) by 0.007 eV (0.5%), and more held layers by 0.07 eV (4.5%), where the percentages are of those energies' mean size.", "method": "Plane-wave PAW DFT in our DFT code. rev-vdW-DF2 made the structures and vibrations, from starts that learned potentials proposed, and r²SCAN+rVV10, optB88-vdW and RPBE are single points on those structures. optB88-vdW is close kin to rev-vdW-DF2, so their agreement shows little, and RPBE has no dispersion, so it binds large fragments too weakly. A star marks what is adsorbed. Each fragment is alone in its cell on a clean face, where a film that grows is crowded and rough. Energies are electronic, with no zero-point energy unless they say so. The slab is Al66Ti18, with its lowest 48 atoms held, in a cell of 1.40 nm² by 27.5 Å, with a dipole correction. Its k-mesh is 2×2 shifted for structures and 3×3 shifted for energies, which are extrapolated from a Gaussian smearing of 0.2 eV. Each energy had a search for lower electronic states. rev-vdW-DF2's also tested for a magnet, and the other methods have spin only where it found one. Wavenumbers are with the slab held still, so by the reduced mass the stretch of a bond to one of its atoms is too low, by up to about half where that atom is much the lighter. Reactants and products are each at their lowest found, and apart, from runs that aren't among those timed here. For a metal complex that any cycle doses, a whole silane, H2, O2, O3 and N2O, that is only among the forms in which it lands from the gas. Atoms count as bonded within 1.22 times the sum of their covalent radii plus 0.1 Å, and hollows of different stacking aren't told apart.", "search": "The learned potential PET-MAD began 18 scans and 40 guesses with the bonds half made, and refined the lowest, which it also tried at 24 other places. Another learned potential climbed from 32 copies of the lowest tops. DFT tried 2 of the lowest paths, and a lower one may exist. Moves between sites and conformers are taken to be faster than the step. One calculator jumped between all these structures, which is the likely cause of any warning on its trajectory's energy.", "known_errors": ["Against 15 barriers of small molecules on Ru, Rh, Ir and NiAl, derived from measurements (three are those of functionals that match molecular beams, one of them RPBE), the mean absolute error was 0.41 eV (46% of the mean size) in rev-vdW-DF2, 0.50 (55%) in r²SCAN+rVV10, 0.35 (39%) in optB88-vdW and 0.16 (18%) in RPBE. On average rev-vdW-DF2 put the 7 from the gas 0.56 eV (77%) too low, the 5 splittings on the surface 0.29 eV (31%) too low and the 3 recombinations 0.28 eV (22%) too high. In rev-vdW-DF2, 29 differences between them of over 0.2 eV (0.87 on average) were 58% off, and 86% had the right sign. So rev-vdW-DF2 missed our pass mark (0.2 eV and 25%, with differences under 50% off and 85% right in sign). RPBE met it. Trends between faces are barely tested. No measured case had a halogen, a precursor or a large ligand, or was on Mo or a silicide.", "In all 26 whole reactions that were checked against tabulated enthalpies (of metal halides, carbonyls and RuO₄), all four methods put the way from the gaseous precursor to the film too far uphill, by a mean 1.6 to 1.9 eV a molecule (47% to 57% of the mean size). Their spread doesn't show this error, and how it's shared among the steps is unknown.", "A random 162 steps were searched again on PET-MAD alone, about three times as hard and from another seed. In rev-vdW-DF2 its top was over 0.1 eV lower (about 14% of a typical barrier) in 24, and that much higher in 11. Only 10 of the lower ones were converged saddles that lead to the products, and those were at most 0.5 eV lower.", "As a test of the program alone, VASP made r²SCAN+rVV10 single points on the same structures for 1099 steps of smaller fragments without spin. Its barriers differed from our DFT code's by a mean 0.004 eV (0.6% of their mean size), and by at most 0.03."], "outcome": "The top is a saddle that was converged on DFT's forces, with a negative curvature along its mode. DFT relaxations from its two sides gave the structures before and after it. Those could stop at 0.05 eV/Å, so either may be a shelf and no true minimum. It's the highest point of a path of several stages, not all of which DFT followed.", "top_above_the_reactants_eV": {"rev-vdW-DF2": 0.87, "r²SCAN+rVV10": 0.87, "optB88-vdW": 0.88, "RPBE": 0.74, "range": "0.14 eV, 17% of their mean size (0.01 eV without RPBE)"}, "reaction_energy_eV": {"rev-vdW-DF2": 0.76, "r²SCAN+rVV10": 0.75, "optB88-vdW": 0.75, "RPBE": 0.51, "range": "0.25 eV, 36% of their mean size (0.01 eV without RPBE)", "signs": "agree"}, "rates": {"about": "By transition-state theory, at kT/h over the highest in free energy of the top and the two sides, with no tunnelling, diffusion or count of equivalent paths. Where two fragments meet, a constant is per site, and is to be multiplied by both coverages. The adsorbate's atoms vibrate harmonically on a rigid slab, with imaginary modes and those under 50 cm⁻¹ raised to that, which understates the entropy of what is loosely bound.", "°C": [200, 300, 400], "forward": {"rev-vdW-DF2_zero_point_change_to_the_top_eV": -0.06, "rev-vdW-DF2_prefactor_over_the_top_at_300_°C_per_s": "1.8e+13", "log10_rate_constant_per_s": {"rev-vdW-DF2": [4.5, 6.1, 7.2], "r²SCAN+rVV10": [4.5, 6.1, 7.2], "optB88-vdW": [4.5, 6.1, 7.2], "RPBE": [5.9, 7.3, 8.2], "range": [1.4, 1.2, 1.0], "range_without_RPBE": [0.0, 0.0, 0.0]}}, "backward": {"rev-vdW-DF2_zero_point_change_to_the_top_eV": 0.02, "rev-vdW-DF2_prefactor_over_the_top_at_300_°C_per_s": "5.7e+09", "log10_rate_constant_per_s": {"rev-vdW-DF2": [8.6, 8.6, 8.7], "r²SCAN+rVV10": [8.4, 8.5, 8.6], "optB88-vdW": [8.5, 8.5, 8.6], "RPBE": [7.3, 7.6, 7.8], "range": [1.3, 1.0, 0.9], "range_without_RPBE": [0.2, 0.1, 0.1]}}}, "in_rev-vdW-DF2": {"apart": {"TiHF3*": "Ti to 4 Al and 1 Ti; F to 1 Al (×3); H to 1 Al", "H*": "H to 2 Al and 1 Ti", "TiF3*": "Ti to 4 Al and 1 Ti; F to 1 Al (×3)", "H2*": "no bond to the slab"}, "along_the_path": {"before": {"eV_against_the_top_on_the_structures_mesh": -0.03, "parting_Ti1–H5_Å": 1.71, "forming_H5–H6_Å": 1.59, "bonded": "Ti to 4 Al and 1 Ti; F to 1 Al (×3); H to 1 Al"}, "top": {"eV_against_the_top_on_the_structures_mesh": 0.0, "parting_Ti1–H5_Å": 1.74, "forming_H5–H6_Å": 1.19, "bonded": "Ti to 4 Al and 1 Ti; F to 1 Al (×3); H to 1 Al"}, "after": {"eV_against_the_top_on_the_structures_mesh": -0.12, "parting_Ti1–H5_Å": 2.1, "forming_H5–H6_Å": 0.8, "bonded": "Ti to 4 Al and 1 Ti; F to 1 Al (×3)"}}, "at_the_top": {"bonds_to_the_slab_Å": {"Ti1–Al(s)": [2.77, 2.87, 2.93, 3.03], "Ti1–Ti(s)": [2.85], "F2–Al(s)": [1.84], "F3–Al(s)": [1.84], "F4–Al(s)": [1.87], "H6–Al(s)": [1.89]}, "own_bonds_Å": {"Ti1–F2": 2.06, "Ti1–F3": 2.03, "Ti1–F4": 2.0, "Ti1–H5": 1.74, "Ti1–H6": 1.84}, "bader_charge_e": -1.85, "bader_charges_e": {"Ti1": 1.46, "F2": -0.86, "F3": -0.86, "F4": -0.85, "H5": -0.25, "H6": -0.48}, "work_function_eV": {"clean": 4.3, "with_it": 4.6}, "d_band_centre_of_the_bonded_atoms_when_clean_eV": 1.23, "largest_move_of_a_slab_atom_Å": 0.14, "wavenumbers_cm-1": "623i 112 121 134 173 186 216 291 312 338 376 407 443 507 687 821 1391 1576", "structure_Å": "Ti1 0.00 0.00 1.51; F2 1.43 1.45 1.79; F3 -1.23 1.58 1.81; F4 1.43 -1.34 1.88; H5 -0.93 -0.70 2.81; H6 -1.16 -1.38 1.86; Ti(s) 0.13 0.10 -1.33; Al(s) -1.25 -2.01 0.08; Al(s) 1.55 2.19 0.11; Al(s) 1.54 -1.99 0.12; Al(s) -1.27 2.22 0.08"}}, "doubts": ["Some of these results are doubtful; see the notes after them."], "notes_on_the_results": {"doubts": ["TiF3* has a moment in r²SCAN+rVV10 that differs from rev-vdW-DF2's by over 2 μB, so that energy may include the slab's own magnetism."]}, "run_times": ["a search for a fragment's poses with the learned potential PET-MAD (89 atoms): 1,237 s on 16 vCPUs (Intel Xeon).", "a search for a step's saddles with the learned potential PET-MAD (90 atoms): 2,671 s on 16 vCPUs (Intel Xeon).", "rev-vdW-DF2 search for a saddle and its ends in our DFT code, with the learned potential PET-MAD choosing the steps (90 atoms): 2,995 s on 16 vCPUs (AMD EPYC).", "rev-vdW-DF2 relaxation of a slab in our DFT code (84 atoms): 22 s on 16 vCPUs (AMD EPYC).", "rev-vdW-DF2 single point on a slab in our DFT code, with a search for lower electronic states, 3 runs (84 to 90 atoms): 15 to 220 s each on 16 vCPUs (AMD EPYC).", "r²SCAN+rVV10 single point on a slab in our DFT code, with a search for lower electronic states, 2 runs (84 to 90 atoms): 85 to 517 s each on 16 vCPUs (AMD EPYC, Intel Xeon).", "optB88-vdW single point on a slab in our DFT code, with a search for lower electronic states, 2 runs (84 to 90 atoms): 29 to 39 s each on 16 vCPUs (AMD EPYC).", "RPBE single point on a slab in our DFT code, with a search for lower electronic states, 2 runs (84 to 90 atoms): 21 to 27 s each on 16 vCPUs (AMD EPYC).", "searches for saddles and their ends with a learned potential, and not DFT (90 atoms): 32 s on one shared H100.", "rev-vdW-DF2 force constants of an adsorbate by finite differences in our DFT code (90 atoms): 776 s on 16 vCPUs (AMD EPYC)."]}